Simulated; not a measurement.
{"formula": "C16H11Cl3O5", "space_group": "P-1", "property": "electric field gradients and quadrupole couplings", "method": {"name": "r²SCAN+rVV10", "program": "dft", "known_error": "In our tests on 74 crystals, 83 quadrupole couplings of various elements lay typically 10% from the measured ones, and within 25% four times in five, though small ones can be far off."}, "notes": ["The gradients are for atoms at rest. Vzz is the tensor's principal value of largest size. A coupling is the size of eQVzz/h, for the isotope's tabulated quadrupole moment Q (Stone, IAEA, INDC(NDS)-0833, 2021). A site's number counts its element's sites in the structure's order.", "Our tests had no ²H. Where water or a CH₃, NH₃ or NH₄ group turns, a measured coupling is an average, and can be far smaller."], "caution": "The crystal's structure or ground state is in some doubt; see the notes after the results.", "values": {"sites": {"C1": {"Vzz_1e21_V_per_m2": 2.42, "asymmetry": 0.41}, "C2": {"Vzz_1e21_V_per_m2": 0.86, "asymmetry": 0.4}, "C3": {"Vzz_1e21_V_per_m2": -3.46, "asymmetry": 0.43}, "C4": {"Vzz_1e21_V_per_m2": 2.86, "asymmetry": 0.04}, "C5": {"Vzz_1e21_V_per_m2": 0.83, "asymmetry": 0.44}, "C6": {"Vzz_1e21_V_per_m2": 3.63, "asymmetry": 0.15}, "C7": {"Vzz_1e21_V_per_m2": 1.6, "asymmetry": 0.06}, "C8": {"Vzz_1e21_V_per_m2": 1.2, "asymmetry": 0.37}, "C9": {"Vzz_1e21_V_per_m2": 2.58, "asymmetry": 0.35}, "C10": {"Vzz_1e21_V_per_m2": 4.04, "asymmetry": 0.56}, "C11": {"Vzz_1e21_V_per_m2": 4.6, "asymmetry": 0.29}, "C12": {"Vzz_1e21_V_per_m2": 2.38, "asymmetry": 0.25}, "C13": {"Vzz_1e21_V_per_m2": -3.7, "asymmetry": 0.34}, "C14": {"Vzz_1e21_V_per_m2": -3.58, "asymmetry": 0.37}, "C15": {"Vzz_1e21_V_per_m2": 2.26, "asymmetry": 0.28}, "C16": {"Vzz_1e21_V_per_m2": -4.46, "asymmetry": 0.05}, "H1": {"Vzz_1e21_V_per_m2": 2.84, "asymmetry": 0.04, "isotope": "2H", "quadrupole_coupling_size_MHz": 0.196, "highest_NQR_line_MHz": 0.149}, "H2": {"Vzz_1e21_V_per_m2": 2.86, "asymmetry": 0.07, "isotope": "2H", "quadrupole_coupling_size_MHz": 0.198, "highest_NQR_line_MHz": 0.152}, "H3": {"Vzz_1e21_V_per_m2": 2.86, "asymmetry": 0.06, "isotope": "2H", "quadrupole_coupling_size_MHz": 0.198, "highest_NQR_line_MHz": 0.151}, "H4": {"Vzz_1e21_V_per_m2": 2.77, "asymmetry": 0.04, "isotope": "2H", "quadrupole_coupling_size_MHz": 0.191, "highest_NQR_line_MHz": 0.145}, "H5": {"Vzz_1e21_V_per_m2": 2.77, "asymmetry": 0.03, "isotope": "2H", "quadrupole_coupling_size_MHz": 0.192, "highest_NQR_line_MHz": 0.145}, "H6": {"Vzz_1e21_V_per_m2": 2.82, "asymmetry": 0.17, "isotope": "2H", "quadrupole_coupling_size_MHz": 0.195, "highest_NQR_line_MHz": 0.155}, "H7": {"Vzz_1e21_V_per_m2": 2.83, "asymmetry": 0.07, "isotope": "2H", "quadrupole_coupling_size_MHz": 0.195, "highest_NQR_line_MHz": 0.15}, "H8": {"Vzz_1e21_V_per_m2": 2.91, "asymmetry": 0.06, "isotope": "2H", "quadrupole_coupling_size_MHz": 0.201, "highest_NQR_line_MHz": 0.154}, "H9": {"Vzz_1e21_V_per_m2": 2.63, "asymmetry": 0.01, "isotope": "2H", "quadrupole_coupling_size_MHz": 0.181, "highest_NQR_line_MHz": 0.136}, "H10": {"Vzz_1e21_V_per_m2": 2.78, "asymmetry": 0.17, "isotope": "2H", "quadrupole_coupling_size_MHz": 0.192, "highest_NQR_line_MHz": 0.152}, "H11": {"Vzz_1e21_V_per_m2": 3.38, "asymmetry": 0.14, "isotope": "2H", "quadrupole_coupling_size_MHz": 0.234, "highest_NQR_line_MHz": 0.183}, "O1": {"Vzz_1e21_V_per_m2": 13.6, "asymmetry": 0.46, "isotope": "17O", "quadrupole_coupling_size_MHz": 8.41, "highest_NQR_line_MHz": 2.43}, "O2": {"Vzz_1e21_V_per_m2": -16.9, "asymmetry": 0.02, "isotope": "17O", "quadrupole_coupling_size_MHz": 10.5, "highest_NQR_line_MHz": 3.14}, "O3": {"Vzz_1e21_V_per_m2": -13.2, "asymmetry": 0.47, "isotope": "17O", "quadrupole_coupling_size_MHz": 8.15, "highest_NQR_line_MHz": 2.35}, "O4": {"Vzz_1e21_V_per_m2": 14.7, "asymmetry": 0.57, "isotope": "17O", "quadrupole_coupling_size_MHz": 9.11, "highest_NQR_line_MHz": 2.59}, "O5": {"Vzz_1e21_V_per_m2": 13.6, "asymmetry": 0.53, "isotope": "17O", "quadrupole_coupling_size_MHz": 8.39, "highest_NQR_line_MHz": 2.4}, "Cl1": {"Vzz_1e21_V_per_m2": 38.5, "asymmetry": 0.05, "Vzz_axis": "towards a neighbouring C", "isotope": "35Cl", "quadrupole_coupling_size_MHz": 76.1, "highest_NQR_line_MHz": 38.1}, "Cl2": {"Vzz_1e21_V_per_m2": 37.8, "asymmetry": 0.0, "Vzz_axis": "towards a neighbouring C", "isotope": "35Cl", "quadrupole_coupling_size_MHz": 74.7, "highest_NQR_line_MHz": 37.3}, "Cl3": {"Vzz_1e21_V_per_m2": 38.5, "asymmetry": 0.03, "Vzz_axis": "towards a neighbouring C", "isotope": "35Cl", "quadrupole_coupling_size_MHz": 76.0, "highest_NQR_line_MHz": 38.0}}}, "structure": {"cell": {"a": 6.922, "b": 7.966, "c": 14.288, "alpha": 74.59, "beta": 80.69, "gamma": 88.94}, "sites": [["C", "2i", 0.0145, 0.1977, 0.3503], ["C", "2i", 0.0104, 0.7256, 0.4617], ["C", "2i", 0.0222, 0.6898, 0.369], ["C", "2i", 0.0253, 0.1578, 0.261], ["C", "2i", 0.1222, 0.849, 0.889], ["C", "2i", 0.1279, 0.8021, 0.7939], ["C", "2i", 0.1283, 0.2643, 0.6862], ["C", "2i", 0.15, 0.7173, 0.613], ["C", "2i", 0.1577, 0.1917, 0.5033], ["C", "2i", 0.166, 0.6787, 0.5186], ["C", "2i", 0.1742, 0.1467, 0.4082], ["C", "2i", 0.2894, 0.7181, 0.7584], ["C", "2i", 0.2926, 0.184, 0.6497], ["C", "2i", 0.301, 0.6721, 0.67], ["C", "2i", 0.3076, 0.1487, 0.5577], ["C", "2i", 0.4536, 0.6858, 0.138], ["H", "2i", -0.005, 0.062, 0.0994], ["H", "2i", 0.1162, 0.2917, 0.7572], ["H", "2i", 0.1529, 0.0919, 0.235], ["H", "2i", 0.261, 0.9102, 0.8908], ["H", "2i", 0.1013, 0.732, 0.9509], ["H", "2i", 0.2663, 0.5875, 0.3816], ["H", "2i", 0.4111, 0.6876, 0.7987], ["H", "2i", 0.4369, 0.0877, 0.53], ["H", "2i", 0.4597, 0.6485, 0.2161], ["H", "2i", 0.4428, 0.5692, 0.5771], ["H", "2i", 0.4666, 0.927, 0.324], ["O", "2i", 0.1757, 0.6099, 0.3325], ["O", "2i", 0.3157, 0.0656, 0.3806], ["O", "2i", 0.3163, 0.6038, 0.4868], ["O", "2i", 0.4341, 0.142, 0.705], ["O", "2i", 0.4574, 0.5851, 0.6424], ["Cl", "2i", 0.3198, 0.5232, 0.1103], ["Cl", "2i", 0.3016, 0.2939, 0.9264], ["Cl", "2i", 0.3359, 0.8874, 0.1097]], "relaxed_in": "r²SCAN+rVV10", "starting_structure": "a measured one from the Crystallography Open Database"}, "ground_state": {"method": "r²SCAN+rVV10", "program": "dft", "energy_above_hull_meV_per_atom": 233, "magnetic_order": "none"}, "notes_on_the_results": {"notes": ["By Löwdin's projections, Cl1's p orbital along the axis of Vzz holds 1.24 electrons, and the two across it 1.94 each on average; Cl2's p orbital along the axis of Vzz holds 1.25 electrons, and the two across it 1.95 each on average; Cl3's p orbital along the axis of Vzz holds 1.24 electrons, and the two across it 1.94 each on average. These counts move charge from anions to cations, so they compare only between sites with like neighbours, and to about 0.03 electron. In our tests such counts followed large changes of a gradient, but not always those of about 10%.", "The remaining notes are on the crystal's structure and ground state.", "In our tests on crystals of molecules, so narrow a gap in r²SCAN+rVV10 was typically 25 to 40% narrower than HSE06's, which may itself be too narrow."]}, "run_times": {"this_property": ["r²SCAN+rVV10 single point with electric field gradients (70 atoms, 60 k-points): 23 s on 16 vCPUs (AMD EPYC).", "r²SCAN+rVV10 single point (70 atoms, 60 k-points): 96 s on 16 vCPUs (Intel Xeon).", "Together these used 32 vCPU-minutes."]}}